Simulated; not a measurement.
{"step": "IrCp(CO)2* + O* → Ir(cyclo[CCHCHCHCH])(CO)2* + OH*", "abbreviations": {"Cp": "cyclopentadienyl, C5H5"}, "face": "Ir(111)", "about": "Part of a network of reactions for the thermal atomic layer deposition of Ir on itself. The slab was cut from the crystal at rev-vdW-DF2's lattice (a = 3.859 Å), and is 11.1 Å thick, with its lowest 67% of atoms held. In rev-vdW-DF2's tests of this slab with Cl, CO and an adatom, a finer k-mesh than the energies' moved an energy of adsorption by up to 0.02 eV (1.0%), a wider cell (where the site was the same) by 0.05 eV (2.3%), and more held layers by 0.06 eV (2.9%), where the percentages are of those energies' mean size.", "method": "Plane-wave PAW DFT in our DFT code. rev-vdW-DF2 made the structures and vibrations, from starts that learned potentials proposed, and r²SCAN+rVV10, optB88-vdW and RPBE are single points on those structures. optB88-vdW is close kin to rev-vdW-DF2, so their agreement shows little, and RPBE has no dispersion, so it binds large fragments too weakly. A star marks what is adsorbed. Each fragment is alone in its cell on a clean face, where a film that grows is crowded and rough. Energies are electronic, with no zero-point energy unless they say so. The slab is Ir150, with its lowest 100 atoms held, in a cell of 1.61 nm² by 30 Å, with a dipole correction. Its k-mesh is 2×2 shifted for structures and 3×3 shifted for energies, which are extrapolated from a Gaussian smearing of 0.2 eV. Each energy had a search for lower electronic states. rev-vdW-DF2's also tested for a magnet, and the other methods have spin only where it found one. Wavenumbers are with the slab held still, so by the reduced mass the stretch of a bond to one of its atoms is too low, by up to about half where that atom is much the lighter. Reactants and products are each at their lowest found, and apart, from runs that aren't among those timed here. For a metal complex that any cycle doses, a whole silane, H2, O2, O3 and N2O, that is only among the forms in which it lands from the gas. Atoms count as bonded within 1.22 times the sum of their covalent radii plus 0.1 Å, and hollows of different stacking aren't told apart.", "search": "The learned potential PET-MAD began 18 scans and 40 guesses with the bonds half made, and refined the lowest, which it also tried at 24 other places. Another learned potential climbed from 32 copies of the lowest tops. DFT tried 2 of the lowest paths, and a lower one may exist. Moves between sites and conformers are taken to be faster than the step. One calculator jumped between all these structures, which is the likely cause of any warning on its trajectory's energy.", "known_errors": ["Against 15 barriers of small molecules on Ru, Rh, Ir and NiAl, derived from measurements (three are those of functionals that match molecular beams, one of them RPBE), the mean absolute error was 0.41 eV (46% of the mean size) in rev-vdW-DF2, 0.50 (55%) in r²SCAN+rVV10, 0.35 (39%) in optB88-vdW and 0.16 (18%) in RPBE. On average rev-vdW-DF2 put the 7 from the gas 0.56 eV (77%) too low, the 5 splittings on the surface 0.29 eV (31%) too low and the 3 recombinations 0.28 eV (22%) too high. In rev-vdW-DF2, 29 differences between them of over 0.2 eV (0.87 on average) were 58% off, and 86% had the right sign. So rev-vdW-DF2 missed our pass mark (0.2 eV and 25%, with differences under 50% off and 85% right in sign). RPBE met it. Trends between faces are barely tested. No measured case had a halogen, a precursor or a large ligand, or was on Mo or a silicide.", "In all 26 whole reactions that were checked against tabulated enthalpies (of metal halides, carbonyls and RuO₄), all four methods put the way from the gaseous precursor to the film too far uphill, by a mean 1.6 to 1.9 eV a molecule (47% to 57% of the mean size). Their spread doesn't show this error, and how it's shared among the steps is unknown.", "A random 162 steps were searched again on PET-MAD alone, about three times as hard and from another seed. In rev-vdW-DF2 its top was over 0.1 eV lower (about 14% of a typical barrier) in 24, and that much higher in 11. Only 10 of the lower ones were converged saddles that lead to the products, and those were at most 0.5 eV lower.", "As a test of the program alone, VASP made r²SCAN+rVV10 single points on the same structures for 1099 steps of smaller fragments without spin. Its barriers differed from our DFT code's by a mean 0.004 eV (0.6% of their mean size), and by at most 0.03."], "outcome": "The top is a saddle that was converged on DFT's forces, with a negative curvature along its mode. DFT relaxations from its two sides gave the structures before and after it. Those could stop at 0.05 eV/Å, so either may be a shelf and no true minimum.", "top_above_the_reactants_eV": {"rev-vdW-DF2": 1.3, "r²SCAN+rVV10": 1.42, "optB88-vdW": 1.27, "RPBE": 1.21, "range": "0.21 eV, 16% of their mean size (0.15 eV without RPBE)"}, "reaction_energy_eV": {"rev-vdW-DF2": -0.08, "r²SCAN+rVV10": -0.15, "optB88-vdW": -0.04, "RPBE": -0.11, "range": "0.11 eV, of values near zero (0.11 eV without RPBE)", "signs": "agree"}, "rates": {"about": "By transition-state theory, at kT/h over the highest in free energy of the top and the two sides, with no tunnelling, diffusion or count of equivalent paths. Where two fragments meet, a constant is per site, and is to be multiplied by both coverages. The adsorbate's atoms vibrate harmonically on a rigid slab, with imaginary modes and those under 50 cm⁻¹ raised to that, which understates the entropy of what is loosely bound.", "°C": [200, 300, 400], "forward": {"rev-vdW-DF2_zero_point_change_to_the_top_eV": -0.14, "rev-vdW-DF2_prefactor_over_the_top_at_300_°C_per_s": "2.6e+13", "log10_rate_constant_per_s": {"rev-vdW-DF2": [0.9, 3.2, 4.8], "r²SCAN+rVV10": [-0.3, 2.2, 3.9], "optB88-vdW": [1.3, 3.5, 5.0], "RPBE": [1.9, 4.0, 5.5], "range": [2.2, 1.8, 1.6], "range_without_RPBE": [1.6, 1.3, 1.1]}}, "backward": {"rev-vdW-DF2_zero_point_change_to_the_top_eV": -0.13, "rev-vdW-DF2_prefactor_over_the_top_at_300_°C_per_s": "6.9e+12", "log10_rate_constant_per_s": {"rev-vdW-DF2": [-0.5, 1.8, 3.5], "r²SCAN+rVV10": [-2.5, 0.2, 2.1], "optB88-vdW": [0.3, 2.5, 4.1], "RPBE": [0.2, 2.4, 4.0], "range": [2.8, 2.3, 2.0], "range_without_RPBE": [2.8, 2.3, 2.0]}}}, "in_rev-vdW-DF2": {"apart": {"IrCp(CO)2*": "Ir to 3 Ir; C to 1 Ir (×5)", "O*": "O to 3 Ir", "Ir(cyclo[CCHCHCHCH])(CO)2*": "Ir to 3 Ir; C to 1 Ir (×6)", "OH*": "O to 2 Ir"}, "along_the_path": {"before": {"eV_against_the_top_on_the_structures_mesh": -0.77, "parting_C4–H5_Å": 1.1, "forming_H5–O16_Å": 2.48, "bonded": "Ir to 3 Ir; C to 1 Ir (×3); O to 3 Ir"}, "top": {"eV_against_the_top_on_the_structures_mesh": 0.0, "parting_C4–H5_Å": 1.34, "forming_H5–O16_Å": 1.28, "bonded": "Ir to 3 Ir; C to 1 Ir (×3); O to 2 Ir"}, "after": {"eV_against_the_top_on_the_structures_mesh": -0.94, "parting_C4–H5_Å": 2.49, "forming_H5–O16_Å": 0.98, "bonded": "Ir to 3 Ir; C to 1 Ir (×3); C to 2 Ir; O to 2 Ir"}}, "at_the_top": {"bonds_to_the_slab_Å": {"Ir1–Ir(s)": [2.57, 2.69, 2.77], "C2–Ir(s)": [2.17], "C4–Ir(s)": [2.11], "C14–Ir(s)": [1.98], "O16–Ir(s)": [2.06, 2.07]}, "own_bonds_Å": {"C2–C4": 1.51, "C4–H5": 1.34, "C4–C6": 1.43, "Ir1–C8": 2.38, "C6–C8": 1.41, "Ir1–C10": 2.17, "C2–C10": 1.49, "C8–C10": 1.45, "Ir1–C12": 1.86, "C12–O13": 1.16, "Ir1–C14": 2.09, "C14–O15": 1.18}, "bader_charge_e": -0.69, "bader_charges_e": {"Ir1": 0.42, "C2": -0.11, "C4": -0.25, "C6": -0.01, "C8": -0.09, "C10": -0.1, "C12": 0.96, "O13": -1.09, "C14": 0.83, "O15": -1.08, "O16": -0.82}, "work_function_eV": {"clean": 5.75, "with_it": 5.31}, "d_band_centre_of_the_bonded_atoms_when_clean_eV": -2.13, "largest_move_of_a_slab_atom_Å": 0.26, "wavenumbers_cm-1": "1363i 46 60 63 74 81 120 143 162 206 220 244 290 354 364 393 423 432 441 465 495 519 525 588 625 750 780 797 851 874 930 938 971 1033 1058 1099 1172 1202 1273 1312 1353 1363 1812 1997 2975 3074 3094 3109", "structure_Å": "Ir1 0.00 0.00 2.18; C2 -2.92 -0.81 2.21; H3 -3.61 -1.63 2.48; C4 -3.53 0.56 2.05; H5 -4.85 0.38 2.03; C6 -2.77 1.44 2.88; H7 -2.94 2.51 2.95; C8 -1.78 0.73 3.59; H9 -1.21 1.14 4.44; C10 -1.80 -0.66 3.19; H11 -1.59 -1.48 3.88; C12 0.99 -1.05 3.36; O13 1.63 -1.75 4.02; C14 1.50 1.46 2.20; O15 1.92 2.10 3.09; O16 -5.97 -0.13 1.63; Ir(s) 0.25 -1.33 0.00; Ir(s) -1.10 1.13 0.01; Ir(s) 1.64 1.13 0.25; Ir(s) -2.49 -1.28 0.13; Ir(s) -3.77 1.14 0.04; Ir(s) -5.29 -1.29 0.05; Ir(s) -6.60 1.08 0.08"}}, "notes": ["Whatever has over nine atoms other than H is in a wider cell than the rest. Each energy is taken against its own cell's clean slab."], "doubts": ["Some of these results are doubtful; see the notes after them."], "notes_on_the_results": {"doubts": ["IrCp(CO)2* has a ring that lies on the slab, and holds its Ir by only one carbon, so it's well on the way to splitting.", "Ir(cyclo[CCHCHCHCH])(CO)2* has a ring that lies on the slab, and holds its Ir by only one carbon, so it's well on the way to splitting."]}, "run_times": ["a search for a fragment's poses with the learned potential PET-MAD (165 atoms): 2,507 s on 16 vCPUs (AMD EPYC).", "a search for a step's saddles with the learned potential PET-MAD (166 atoms): 1,390 s on 16 vCPUs (AMD EPYC).", "rev-vdW-DF2 search for a saddle and its ends in our DFT code, with the learned potential PET-MAD choosing the steps (166 atoms): 3,413 s on 16 vCPUs (AMD EPYC).", "rev-vdW-DF2 relaxation of a slab in our DFT code (150 atoms): 177 s on 16 vCPUs (AMD EPYC).", "a run of our DFT code that needed more memory, 2 runs (150 to 166 atoms): 260 to 389 s each on 16 vCPUs (AMD EPYC).", "rev-vdW-DF2 single point on a slab in our DFT code, with a search for lower electronic states, 2 runs (150 to 166 atoms): 962 to 1,754 s each on 32 vCPUs (AMD EPYC, Intel Xeon).", "r²SCAN+rVV10 single point on a slab in our DFT code, with a search for lower electronic states, 2 runs (150 to 166 atoms): 475 to 1,070 s each on 16 vCPUs (AMD EPYC).", "optB88-vdW single point on a slab in our DFT code, with a search for lower electronic states, 2 runs (150 to 166 atoms): 189 to 342 s each on 16 vCPUs (AMD EPYC).", "RPBE single point on a slab in our DFT code, with a search for lower electronic states, 2 runs (150 to 166 atoms): 123 to 320 s each on 16 vCPUs (AMD EPYC).", "rev-vdW-DF2 single point on a slab in our DFT code, with a search for lower electronic states (150 atoms): 111 s on 16 vCPUs (AMD EPYC).", "searches for saddles and their ends with a learned potential, and not DFT (166 atoms): 17 s on one shared H100.", "rev-vdW-DF2 force constants of an adsorbate by finite differences in our DFT code, 3 runs (166 atoms): 2,438 to 3,251 s each on 16 vCPUs (AMD EPYC)."]}